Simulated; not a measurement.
{"formula": "Sc2Co5GaSi2", "space_group": "P4/mbm", "property": "relaxed structure and formation energy", "method": {"name": "r²SCAN", "program": "dft", "known_error": "On magnetic metals in our tests, it missed measured formation enthalpies by 0.08 eV per atom and volumes by 2% on average. Its competing phases and elements may have used any of our builds. Put on one zero, their energies agreed within 0.13 meV per atom in nine of ten, but about one magnetic run in fifty ended in another state."}, "notes": ["A learned potential took the relaxation's first steps, and DFT finished it. No distortion of lower symmetry was looked for, except any that an order of spins or orbitals brings, so the crystal may be unstable against one.", "The hull is built from a list of measured and predicted phases of these elements, in the same method. Most of those were relaxed by a learned potential and then loosely by DFT, which in a few left the potential's cell as it was.", "In our tests the cohesive energies of 22 transition metals missed by 0.4 eV per atom on average, and a compound carries its elements' errors in proportion.", "The states at the Fermi level are averaged over about 0.1 eV.", "A label such as Co1 counts that element's sites, in the structure's order.", "Our list of phases has no other structure of this formula, so none was compared.", "r²SCAN puts the magnetic metals Cr, Fe and Co too low in energy beside many of their compounds, so one that has been made can seem unstable, most of all where that element is among its competing phases. In our tests, the formation energies of CoSb, Co₂P, Zr₂Co, HfCo₂, FeGe, FeSi and Cr₃Si lay about 0.1 to 0.2 eV per atom above measured ones, but those of Pt's alloys with Cr or Fe (CrPt₃, FePt, FePt₃ and Fe₃Pt) lay about as far below.", "r²SCAN can give a metal moments that are too large, or that the real one lacks, and can choose the wrong order."], "caution": "Some of these results are doubtful; see the notes after them.", "values": {"formation_energy_eV_per_atom": -0.428, "energy_above_hull_meV_per_atom": 99, "cohesive_energy_eV_per_atom": 4.81, "band_gap_eV": 0.0, "states_at_fermi_level_per_eV_per_atom": 0.43, "unenhanced_sommerfeld_coefficient_mJ_per_K2_per_mol_of_atoms": 1.01, "density_g_per_cm3": 6.45, "volume_Å3_per_atom": 13.15, "magnetic_order": "antiferromagnetic", "kind_of_order_is_decided_in_this_method": false, "net_moment_μB_per_formula_unit": 0.0, "dimensions_of_bonding": 3, "is_polar": false, "nearest_neighbours_Å": {"Co–Si": 2.23, "Co–Ga": 2.55, "Sc–Si": 2.62}, "neighbours": {"Sc": "3 Si (1 at 2.62 and 2 at 2.75 Å), 10 Co (2 at 2.76, 4 at 2.86 and 4 at 2.90 Å) and 2 Sc at 3.17 Å", "Co1": "4 Si at 2.23 Å, 4 Co at 2.71 Å and 4 Sc at 2.76 Å", "Co2": "2 Si at 2.27 Å (89° apart), 2 Ga at 2.55 Å, 4 Co (1 at 2.71, 2 at 2.83 and 1 at 2.90 Å) and 4 Sc (2 at 2.86 and 2 at 2.90 Å)", "Ga": "8 Co at 2.55 Å [cube]", "Si": "6 Co (2 at 2.23 and 4 at 2.27 Å) and 3 Sc (1 at 2.62 and 2 at 2.75 Å)"}, "shortest_distances_of_other_pairs_Å": {"Si–Si": 3.13, "Ga–Ga": 3.17, "Sc–Ga": 3.36, "Ga–Si": 3.62}, "lowest_mixture_of_other_formulas": [{"formula": "Sc6Co16Si7", "space_group": "Fm-3m", "share_of_atoms": 0.754, "formation_energy_eV_per_atom": -0.541, "structure_is_from": "the Materials Project"}, {"formula": "ScCo6Ga6", "space_group": "Immm", "share_of_atoms": 0.125, "formation_energy_eV_per_atom": -0.296, "structure_is_by_analogy": true}, {"formula": "Sc3CoGa5", "space_group": "P-62m", "share_of_atoms": 0.076, "formation_energy_eV_per_atom": -0.651, "structure_is_by_analogy": true}, {"formula": "ScCo2Si2", "space_group": "I4/mmm", "share_of_atoms": 0.045, "formation_energy_eV_per_atom": -0.72, "structure_is_from": "the Materials Project"}], "energy_above_that_mixture_meV_per_atom": 99}, "structure": {"cell": {"a": 9.106, "c": 3.172}, "sites": [["Sc", "4g", 0.1752, 0.6752, 0], ["Co", "2c", 0, 0.5, 0.5], ["Co", "8j", 0.065, 0.2096, 0.5], ["Ga", "2a", 0, 0, 0], ["Si", "4g", 0.3786, 0.8786, 0]], "relaxed_in": "r²SCAN", "before_relaxation": {"source": "a calculated one from the Alexandria database", "space_group": "P4/mbm", "cell": {"a": 9.031, "c": 3.241}, "sites": [["Sc", "4g", 0.1753, 0.6753, 0], ["Co", "2c", 0, 0.5, 0.5], ["Co", "8j", 0.0665, 0.2104, 0.5], ["Ga", "2a", 0, 0, 0], ["Si", "4g", 0.378, 0.878, 0]]}}, "notes_on_the_results": {"notes": ["The formation energy is relative to hcp Sc (ferromagnetic in r²SCAN, unlike the real metal; the moments lower that metal by about 40 meV per Sc atom), ferromagnetic fcc Co (lower in r²SCAN than its usual form), α-Ga and diamond Si.", "The magnetic order is undecided, since the lowest states are too close to rank with confidence.", "Against the structure on which the magnetic orders were first compared, the lowest one's relaxation strains the crystal by up to 2.7%."]}, "run_times": {"relaxation_and_ground_state": ["The learned potential PET-OMat, first guess at the structure, which DFT may not use (20 atoms): 7 s on 4 vCPUs (Intel Xeon).", "r²SCAN single point, 4 runs (20 atoms): from 27 s (126 k-points, light settings) to 66 s (126 k-points, spin-polarised, light settings) on 4 vCPUs (Intel Xeon), summing to 2.9 min.", "r²SCAN single point, 11 runs (spin-polarised): from 21 s (20 atoms, 126 k-points, light settings) to 70 s (20 atoms, 320 k-points) on 16 vCPUs (Intel Xeon), summing to 7.1 min.", "r²SCAN relaxation, 5 runs (20 atoms, spin-polarised): from 38 s (144 k-points, 8 steps) to 2.5 min (320 k-points, 6 steps) on 16 vCPUs (Intel Xeon), summing to 7.0 min.", "r²SCAN single point with band energies (20 atoms, 324 k-points, bands at 166 k-points, spin-polarised): 56 s on 16 vCPUs (Intel Xeon).", "Together these used 4.2 vCPU-hours."]}}